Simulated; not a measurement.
{"formula": "PtSbP", "space_group": "P2_13", "property": "elastic stiffness", "method": {"name": "r²SCAN, from the stresses under strains of about 1% with the atoms relaxed, at 0 K", "program": "dft", "known_error": "In our tests of r²SCAN on semiconductors and insulators without moments, the bulk modulus was typically 6% from the measured one (167 crystals), and the shear modulus 4%, mostly too high (57)."}, "notes": ["The constants are the independent ones, in Voigt's notation.", "The first three moduli are a polycrystal's, as Hill's means of Reuss's and Voigt's bounds, and they give the sound speeds and the Debye temperature. The hydrostatic bulk modulus is a single crystal's, in the limit of zero pressure. The minimum conductivity is Cahill's estimate of what vibrations alone would carry in the same solid fully disordered, at high temperature, and isn't the crystal's.", "An elastically stable crystal can still have unstable vibrations.", "The values leave out spin–orbit coupling."], "caution": "The crystal's structure or ground state is in some doubt; see the notes after the results.", "values": {"bulk_modulus_GPa": 147, "shear_modulus_GPa": 94.2, "young_modulus_GPa": 233, "poisson_ratio": 0.24, "elastically_stable": true, "elastic_constants_GPa": {"C11": 316, "C12": 62.3, "C44": 77.2}, "density_g_per_cm3": 10.1, "hydrostatic_bulk_modulus_GPa": 147, "bulk_modulus_bounds_GPa": [147, 147], "shear_modulus_bounds_GPa": [91.5, 97.0], "universal_anisotropy_index": 0.3, "bulk_over_shear_modulus": 1.56, "young_moduli_along_x_y_z_GPa": [295, 295, 295], "linear_compressibilities_along_x_y_z_per_TPa": [2.27, 2.27, 2.27], "longitudinal_sound_speed_km_per_s": 5.2, "transverse_sound_speed_km_per_s": 3.06, "mean_sound_speed_km_per_s": 3.39, "debye_temperature_K": 377, "minimum_lattice_thermal_conductivity_W_per_m_K": 0.88}, "structure": {"cell": {"a": 6.119}, "sites": [["Pt", "4a", 0.0178, 0.0178, 0.0178], ["Sb", "4a", 0.3817, 0.3817, 0.3817], ["P", "4a", 0.6184, 0.6184, 0.6184]], "relaxed_in": "r²SCAN", "starting_structure": "a calculated one from the Alexandria database"}, "ground_state": {"method": "r²SCAN", "program": "dft", "energy_above_hull_meV_per_atom": 83, "magnetic_order": "none"}, "notes_on_the_results": {"notes": ["The remaining notes are on the crystal's structure and ground state.", "Without spin–orbit coupling, a narrow gap in r²SCAN of a compound of Sb, Te, Hg or Tl can be too wide as well as too narrow."]}, "run_times": {"this_property": ["r²SCAN relaxation in a fixed cell for the elastic constants, 2 runs (12 atoms, 250 k-points): 44 s (5 steps) and 47 s (4 steps) on 16 vCPUs (Intel Xeon)."]}}